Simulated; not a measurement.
{"formula": "AlN", "crystal": "AlN", "space_group": "P6_3mc", "property": "how much a point defect lowers the lattice thermal conductivity", "of": {"defect": "Ge on Al's site", "site": "2b (0.3333, 0.6667, 0.0017)", "charge": 1, "unpaired_electrons": 0, "guest's_distance_from_that_site_in_r²SCAN_Å": 0.0, "masses_amu": {"Ge": 72.6, "Al": 27.0}, "1e20_per_cm3_as_percent_of_the_atoms": 0.1}, "series": ["Defects on Al's site in AlN, at a charge of +1, as scatterers of heat", "Ge on Al's site in AlN, at each charge, as a scatterer of heat", "Ge on Al's site in different crystals, at a charge of +1, as a scatterer of heat"], "method": {"programs": "VASP 6.6.1 for the forces, phono3py 4.13 for three-phonon scattering and the Boltzmann equation, FourPhonon 1.3 for four-phonon scattering, and our own scripts for the sum over the three lowest branches, isotope scattering (by Tamura's formula), relaxations, force constants and T-matrix", "steps": ["The defect's spin and starting structure were taken from a separate search of ours in VASP, among several structures.", "It was relaxed in r²SCAN in supercells of 72 and 192 sites, and from r²SCAN's structure in HSE06 and in PBEsol in 72, each at that method's own lattice constants, in a uniform background charge. Since one k-point can distort a defect in the small supercell, r²SCAN relaxed it there with 3 symmetric ones, and the force that one alone then leaves was taken out of the other two methods' relaxations. Its distances and stretching constants are given for the large supercell in r²SCAN, and for the small one in the other two.", "In each of those, force constants were calculated for the guest and its first neighbours, and for any far-moved or spin-bearing atoms and their neighbours, by moves of ±0.02 Å, with symmetry used for equivalent atoms. In r²SCAN's small supercell that was done for the nearest 18 atoms, out to about the second neighbours, and every method takes the outer ones' part from there. HSE06 and PBEsol take the change from the small supercell to the large one from r²SCAN. Further out, to about 9 Å, the change in the force constants comes from the defect's strain and the pure crystal's third-order constants.", "Each phonon's rate of scattering is the T-matrix's, which holds to all orders for one defect in an endless crystal (after Mingo and others, 2010). It's averaged over the defect's orientations, multiplied by the concentration, and added to the phonon's other rates. A rate that is given for a frequency is a weighted mean over the phonons within about 12% of it, each scaled to it as the fourth power (or within about 20% and as the square, for the pure crystal's). So near a sharp resonance it can be far from the rate at that very frequency. Mass and bonds interfere, so their separate parts don't add up to the whole. A resonance here is a frequency at which one scattering channel's phase shift rises through an odd multiple of π/2, where that channel scatters as strongly as it can. It may be sharp or very broad, and is counted only if the shift goes on by at least 0.1π before it falls back. The shifts are found with the crystal's spectrum smoothed over about 0.2% of its highest frequency, so a resonance that needs a sharper feature of that spectrum, such as a flat band's edge, isn't counted. In 200 tests on coarser grids of frequencies and wavevectors, 96% gave the same result within 3%. In the others the lowest resonance moved by up to 60%, or was found on only one grid.", "The pure crystal was relaxed in each method, at 0 K and with no thermal expansion. HSE06's was relaxed in r²SCAN with the hybrid's change in the forces and stress added, as found in a supercell of 72 atoms.", "Its harmonic force constants come from moving each atom by ±0.02 Å, in r²SCAN in a supercell of 192 atoms. HSE06's and PBEsol's are those, plus the method's own difference from r²SCAN in 72 atoms. Each supercell has one k-point, away from Γ, and a cutoff of 420 eV. The dipoles' long-range part has VASP's Born charges in PBEsol, and the electronic permittivity in r²SCAN from our DFT code. It's multiplied by 1.01 in HSE06 and 0.92 in PBEsol, as fitted to their distant force constants.", "Its third- and fourth-order constants were fitted to the forces in small, randomly shaken supercells, in r²SCAN and in PBEsol. HSE06 has no fit of its own. It takes r²SCAN's, with the third order multiplied by 0.99, the ratio of the two methods' cubic forces in one shaken supercell.", "The conductivity is the lattice's alone, with three-phonon, four-phonon and natural isotope scattering, and is a mean over directions unless one is named. Relaxation times were summed over a mesh of 10,625 wavevectors, except in the three lowest branches, which our own script summed over 6,000 distinct ones that crowd towards Γ. There the three- and four-phonon rates are interpolated, with the three-phonon ones near Γ calculated on meshes two and four times as fine. For longer waves than were calculated, both are taken to fall as the square of the frequency. What the full solution of the Boltzmann equation adds to the relaxation times' result was taken from a mesh of 2,025 wavevectors, and the tunnelling between branches was added."], "known_error": "This method missed our pass mark against measurements at 300 K. For 11 impurities that give few free carriers, r²SCAN's added thermal resistivity is typically off by a factor of 1.6, either way, where the mark was 1.5. The worst three are off by 2.5 to 3, and the conductivity itself typically by 22%. Of 21 pairs of their samples that differ clearly, 15 are in the right order. A twelfth impurity gave no result. It's much worse for dopants that give free carriers. For five in Si, 3C-SiC and GaN, the measured added resistivity is typically four times r²SCAN's, and can be far more, probably because the carriers' own scattering is left out. So these values aren't those of a crystal with that many free carriers. The change in the force constants is cut off beyond the nearest atoms, in every method alike. Against r²SCAN's own forces for a frozen sound wave, on ten dopants, that put the bonds' part of the scattering off by about 10% in the middle of the acoustic band, and by a typical factor of 1.5 (2.7 at worst) at the lowest frequencies tested, either way. Against published calculations of 12 defects, r²SCAN's added resistivity is within 40% for nine. For three shallow dopants it's about two to four times smaller than theirs, which we haven't explained."}, "results": {"r²SCAN": {"mean_conductivity_at_300_K_without_free_carriers_W_per_m_K": {"pure": 339, "1e17 per cm³": 339, "1e18 per cm³": 334, "1e19 per cm³": 301, "1e20 per cm³": 184, "1e21 per cm³": 66.7}, "defects_per_cm3_that_lower_it_by": {"a tenth": 8.5e+18, "half": 1.3e+20}, "with_1e20_defects_per_cm3": {"fall_at_300_K_percent": 46, "added_thermal_resistivity_at_300_K_m_K_per_kW": 2.5, "conductivity_at_300_K_with_part_of_the_scattering_W_per_m_K": {"the change of mass alone": 182, "the change of the bonds alone": 320}, "other_conductivities_W_per_m_K": {"across c, at 300 K": {"pure": 347, "with_defects": 185}, "along c, at 300 K": {"pure": 324, "with_defects": 183}, "at 200 K": {"pure": 724, "with_defects": 277}, "at 400 K": {"pure": 219, "with_defects": 140}, "at 600 K": {"pure": 129, "with_defects": 95.1}, "with boundaries that limit free paths to 20 nm, at 300 K": {"pure": 36.8, "with_defects": 30.8}, "with boundaries that limit free paths to 100 nm, at 300 K": {"pure": 103, "with_defects": 67.5}, "with boundaries that limit free paths to 1000 nm, at 300 K": {"pure": 227, "with_defects": 118}}, "below_which_half_of_the_heat_is_carried_by_relaxation_times_at_300_K": {"frequency_THz": {"pure": 5.4}, "free_path_nm": {"pure": 280}}, "mean_scattering_rates_of_phonons_at_300_K_per_ns": {"2 THz": {"by_the_defects": 0.39, "by_their_mass_alone": 0.38, "by_their_bonds_alone": 0.014, "in_the_pure_crystal": 3.2}, "3 THz": {"by_the_defects": 2.5, "by_their_mass_alone": 2.5, "by_their_bonds_alone": 0.085, "in_the_pure_crystal": 7.0}, "4 THz": {"by_the_defects": 11, "by_their_mass_alone": 13, "by_their_bonds_alone": 0.28, "in_the_pure_crystal": 13}, "6 THz": {"by_the_defects": 130, "by_their_mass_alone": 160, "by_their_bonds_alone": 1.5, "in_the_pure_crystal": 32}, "8 THz": {"by_the_defects": 65, "by_their_mass_alone": 60, "by_their_bonds_alone": 8.6, "in_the_pure_crystal": 63}, "12 THz": {"by_the_defects": 50, "by_their_mass_alone": 55, "by_their_bonds_alone": 10, "in_the_pure_crystal": 150}}}, "lowest_resonance": {"frequency_THz": 6.7}, "the_guest's_neighbours": [{"to": "3 N", "distance_Å": 1.88, "stretching_constant_eV_per_Å2": 12.7}, {"to": "1 N", "distance_Å": 1.89, "stretching_constant_eV_per_Å2": 11.9}], "Al's_neighbours_in_the_pure_crystal": [{"to": "3 N", "distance_Å": 1.89, "stretching_constant_eV_per_Å2": 9.0}, {"to": "1 N", "distance_Å": 1.9, "stretching_constant_eV_per_Å2": 8.2}], "principal_stiffnesses_against_moving_that_atom_alone_eV_per_Å2": {"Ge": [28.0, 30.1, 30.1], "Al in the pure crystal": [20.8, 23.0, 23.0]}}, "HSE06": {"mean_conductivity_at_300_K_without_free_carriers_W_per_m_K": {"pure": 334, "1e17 per cm³": 334, "1e18 per cm³": 330, "1e19 per cm³": 298, "1e20 per cm³": 184, "1e21 per cm³": 66.8}, "defects_per_cm3_that_lower_it_by": {"a tenth": 8.9e+18, "half": 1.3e+20}, "with_1e20_defects_per_cm3": {"fall_at_300_K_percent": 45, "added_thermal_resistivity_at_300_K_m_K_per_kW": 2.4, "conductivity_at_300_K_with_part_of_the_scattering_W_per_m_K": {"the change of mass alone": 181, "the change of the bonds alone": 316}, "other_conductivities_W_per_m_K": {"across c, at 300 K": {"pure": 342, "with_defects": 185}, "along c, at 300 K": {"pure": 320, "with_defects": 183}, "at 200 K": {"pure": 712, "with_defects": 277}, "at 400 K": {"pure": 216, "with_defects": 139}, "at 600 K": {"pure": 127, "with_defects": 94.7}, "with boundaries that limit free paths to 20 nm, at 300 K": {"pure": 36.8, "with_defects": 30.9}, "with boundaries that limit free paths to 100 nm, at 300 K": {"pure": 102, "with_defects": 67.6}, "with boundaries that limit free paths to 1000 nm, at 300 K": {"pure": 224, "with_defects": 119}}, "below_which_half_of_the_heat_is_carried_by_relaxation_times_at_300_K": {"frequency_THz": {"pure": 5.3}, "free_path_nm": {"pure": 280}}, "mean_scattering_rates_of_phonons_at_300_K_per_ns": {"2 THz": {"by_the_defects": 0.4, "by_their_mass_alone": 0.39, "by_their_bonds_alone": 0.014, "in_the_pure_crystal": 3.3}, "3 THz": {"by_the_defects": 2.5, "by_their_mass_alone": 2.6, "by_their_bonds_alone": 0.09, "in_the_pure_crystal": 7.1}, "4 THz": {"by_the_defects": 11, "by_their_mass_alone": 13, "by_their_bonds_alone": 0.29, "in_the_pure_crystal": 14}, "6 THz": {"by_the_defects": 130, "by_their_mass_alone": 160, "by_their_bonds_alone": 1.6, "in_the_pure_crystal": 32}, "8 THz": {"by_the_defects": 64, "by_their_mass_alone": 59, "by_their_bonds_alone": 8.9, "in_the_pure_crystal": 65}, "12 THz": {"by_the_defects": 48, "by_their_mass_alone": 55, "by_their_bonds_alone": 11, "in_the_pure_crystal": 150}}}, "lowest_resonance": {"frequency_THz": 6.7}, "the_guest's_neighbours": [{"to": "4 N", "distance_Å": 1.88, "stretching_constant_eV_per_Å2": 12.6}], "Al's_neighbours_in_the_pure_crystal": [{"to": "3 N", "distance_Å": 1.89, "stretching_constant_eV_per_Å2": 8.8}, {"to": "1 N", "distance_Å": 1.9, "stretching_constant_eV_per_Å2": 7.9}], "principal_stiffnesses_against_moving_that_atom_alone_eV_per_Å2": {"Ge": [28.4, 30.6, 30.6], "Al in the pure crystal": [20.6, 22.8, 22.8]}}, "PBEsol": {"mean_conductivity_at_300_K_without_free_carriers_W_per_m_K": {"pure": 308, "1e17 per cm³": 308, "1e18 per cm³": 304, "1e19 per cm³": 274, "1e20 per cm³": 169, "1e21 per cm³": 60.5}, "defects_per_cm3_that_lower_it_by": {"a tenth": 8.9e+18, "half": 1.3e+20}, "with_1e20_defects_per_cm3": {"fall_at_300_K_percent": 45, "added_thermal_resistivity_at_300_K_m_K_per_kW": 2.7, "conductivity_at_300_K_with_part_of_the_scattering_W_per_m_K": {"the change of mass alone": 167, "the change of the bonds alone": 290}, "other_conductivities_W_per_m_K": {"across c, at 300 K": {"pure": 314, "with_defects": 168}, "along c, at 300 K": {"pure": 297, "with_defects": 170}, "at 200 K": {"pure": 644, "with_defects": 248}, "at 400 K": {"pure": 201, "with_defects": 129}, "at 600 K": {"pure": 118, "with_defects": 88.0}, "with boundaries that limit free paths to 20 nm, at 300 K": {"pure": 35.5, "with_defects": 29.9}, "with boundaries that limit free paths to 100 nm, at 300 K": {"pure": 97.6, "with_defects": 64.9}, "with boundaries that limit free paths to 1000 nm, at 300 K": {"pure": 211, "with_defects": 113}}, "below_which_half_of_the_heat_is_carried_by_relaxation_times_at_300_K": {"frequency_THz": {"pure": 5.2}, "free_path_nm": {"pure": 260}}, "mean_scattering_rates_of_phonons_at_300_K_per_ns": {"2 THz": {"by_the_defects": 0.48, "by_their_mass_alone": 0.46, "by_their_bonds_alone": 0.021, "in_the_pure_crystal": 3.7}, "3 THz": {"by_the_defects": 3.2, "by_their_mass_alone": 3.2, "by_their_bonds_alone": 0.13, "in_the_pure_crystal": 7.8}, "4 THz": {"by_the_defects": 15, "by_their_mass_alone": 17, "by_their_bonds_alone": 0.39, "in_the_pure_crystal": 15}, "6 THz": {"by_the_defects": 140, "by_their_mass_alone": 150, "by_their_bonds_alone": 2.3, "in_the_pure_crystal": 36}, "8 THz": {"by_the_defects": 62, "by_their_mass_alone": 59, "by_their_bonds_alone": 8.6, "in_the_pure_crystal": 70}, "12 THz": {"by_the_defects": 45, "by_their_mass_alone": 50, "by_their_bonds_alone": 9.2, "in_the_pure_crystal": 180}}}, "lowest_resonance": {"frequency_THz": 6.3}, "the_guest's_neighbours": [{"to": "3 N", "distance_Å": 1.89, "stretching_constant_eV_per_Å2": 12.0}, {"to": "1 N", "distance_Å": 1.9, "stretching_constant_eV_per_Å2": 11.3}], "Al's_neighbours_in_the_pure_crystal": [{"to": "3 N", "distance_Å": 1.89, "stretching_constant_eV_per_Å2": 8.8}, {"to": "1 N", "distance_Å": 1.9, "stretching_constant_eV_per_Å2": 7.9}], "principal_stiffnesses_against_moving_that_atom_alone_eV_per_Å2": {"Ge": [26.3, 28.3, 28.3], "Al in the pure crystal": [19.6, 21.8, 21.8]}}}, "agreement": "At 300 K, 1e20 of these defects per cm³ lower the mean conductivity by 46% in r²SCAN, 45% in HSE06 and 45% in PBEsol. So the methods agree closely on the added resistivity, whose largest value is 1.10 times the smallest. Beside that of the Al that it replaces, the guest's mean stiffness is 32% higher in r²SCAN, 35% higher in HSE06 and 31% higher in PBEsol. In every method the change of mass alone scatters more than that of the bonds. The lowest resonance is at 6.7 THz in r²SCAN, 6.7 THz in HSE06 and 6.3 THz in PBEsol.", "structure": {"host": {"cell_in_Å": {"r²SCAN": {"a": 3.105, "c": 4.976}, "HSE06": {"a": 3.104, "c": 4.975}, "PBEsol": {"a": 3.113, "c": 4.982}}, "sites_in_r²SCAN": [["Al", "2b", 0.3333, 0.6667, 0.0017], ["N", "2b", 0.3333, 0.6667, 0.3833]], "starting_structure": "a measured one from the Crystallography Open Database"}, "the_guest's_place_in_r²SCAN_as_fractions_of_the_cell": [0.333, 0.667, 0.002], "nearby_atoms_in_r²SCAN_in_Å_from_the_guest_with_x_along_a_and_y_in_the_plane_of_a_and_b": [["Ge", 0.0, 0.0, 0.0], ["N", 1.54, -0.89, -0.6], ["N", 0.0, 1.78, -0.6], ["N", -1.54, -0.89, -0.6], ["N", 0.0, 0.0, 1.89], ["N", 0.0, 0.0, -3.08], ["Al", 1.58, -0.91, 2.5], ["Al", 0.0, 1.82, 2.5], ["Al", -1.58, -0.91, 2.5], ["Al", 1.56, -0.9, -2.53], ["Al", 0.0, 1.8, -2.53], ["Al", -1.56, -0.9, -2.53], ["Al", -1.58, 2.7, 0.0], ["Al", 1.55, -2.72, 0.0], ["Al", 3.13, 0.01, 0.0], ["Al", 1.58, 2.7, 0.0], ["Al", -3.13, 0.01, 0.0], ["Al", -1.55, -2.72, 0.0]]}, "notes": {"on all the methods": ["These values are for this defect alone, spread at random, with no clusters or precipitates. The higher concentrations may be far more than the crystal can dissolve.", "A charged defect comes with free carriers or with other defects that balance its charge, and their own scattering is left out, as is any heat that carriers conduct. For a shallow dopant, the free carriers can scatter more than the dopant does.", "The charge's pull on the ions is included only within the supercell. In 16 tests in r²SCAN, carrying it on to 11 Å by Coulomb's law typically raised the added resistivity by about 10% (from −4 to +21%), so it's probably a little low here, unless other charges screen that pull. The rates at the lowest frequencies typically rose by half, and at most nearly threefold, while some others fell. In 56 more tests it moved the lowest resonance by over 10% in about a tenth, and at most by a factor of two.", "Spin–orbit coupling is left out.", "In r²SCAN, the added resistivity at 1e20 per cm³ changes by 1.7% without the finest mesh of wavevectors, by relaxation times, and by under 0.1% if the second neighbours' own force constants come from the strain alone.", "The pure crystal's own force constants and scattering rates were calculated once beforehand, in 203 core-hours, which the runs below leave out.", "VASP prints its BRMIX warning once in a charged cell's first, rough run, since that starts from neutral atoms' density. That one is harmless."]}, "run_times": ["r²SCAN relaxation in VASP, 2 runs (72 to 192 atoms): 236 to 964 s each on 32 vCPUs (Intel Xeon).", "r²SCAN relaxation in VASP (72 atoms): 56 s on 16 vCPUs (Intel Xeon).", "r²SCAN force constants in VASP (72 atoms): 1,367 s on 16 vCPUs (AMD EPYC).", "the change in the force constants, and the supercell's stability, 4 runs: 2 to 3 s each on 4 vCPUs (AMD EPYC, Intel Xeon).", "r²SCAN force constants in VASP, 2 runs (192 atoms): 1,506 to 2,698 s each on 32 vCPUs (AMD EPYC).", "the T-matrix, and the Boltzmann equation in phono3py, 3 runs: 188 to 236 s each on 16 vCPUs (Intel Xeon).", "the scattering's phase shifts, for any resonances, 3 runs: 63 to 64 s each on 16 vCPUs (AMD EPYC, Intel Xeon).", "HSE06 relaxation in VASP (72 atoms): 352 s on 16 vCPUs (AMD EPYC).", "HSE06 force constants in VASP (72 atoms): 1,307 s on 16 vCPUs (Intel Xeon).", "PBEsol relaxation in VASP (72 atoms): 55 s on 16 vCPUs (AMD EPYC).", "PBEsol force constants in VASP (72 atoms): 336 s on 16 vCPUs (Intel Xeon)."]}